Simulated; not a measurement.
{"formula": "Fe5O4F8", "space_group": "Cmmm", "property": "magnetic ordering temperature, exchange couplings and magnons", "method": {"name": "r²SCAN+U (U = 2.5 eV on Fe) fit to collinear orders' energies, with a classical Monte Carlo", "program": "The DFT code and UppASD 6.0.2", "known_error": "On oxides and fluorides with a U it was mostly too low, and came within a quarter of the measured ordering temperature for 7 of 9 in our first test but only 1 of 11 in a second, where it gave 0.1 to 2 times the measured one, and it was far too high for a ferromagnetic iodide."}, "notes": ["These values belong to the calculated collinear order, which may well not be the real one, and another order would have others.", "The couplings are from the energies of collinear orders, with the relaxed crystal held. 22 runs were made, in cells of up to 34 atoms. The k-meshes have 24 to 48 points.", "The Curie–Weiss temperature is much rougher than an ordering temperature, and can have the wrong sign where couplings compete.", "A coupling's neighbours are the number of such pairs that an atom of its first site has, on average.", "With a U the couplings and magnons may still be too strong. Classical spins order too low, which can hide that in the temperature.", "An element's sites are numbered as they come in the structure.", "The remaining notes are on the crystal's structure and ground state.", "In our tests on five chlorides and bromides, the gap in r²SCAN with a U was up to 1.5 eV too narrow. We have tested no fluoride, whose gap may be several eV too narrow.", "r²SCAN+U can choose the wrong magnetic order, or give one to a crystal that really has none."], "caution": "Some of these results are doubtful; see the notes after them.", "structure": {"cell": {"a": 6.369, "b": 6.869, "c": 8.789}, "sites": [["Fe", "2a", 0, 0, 0], ["Fe", "4k", 0, 0, 0.327], ["Fe", "4l", 0, 0.5, 0.1804], ["O", "8o", 0.1958, 0, 0.156], ["F", "4h", 0.194, 0, 0.5], ["F", "4i", 0, 0.3091, 0], ["F", "8n", 0, 0.2889, 0.322]], "relaxed_in": "r²SCAN+U (U = 2.5 eV on Fe)", "starting_structure": "a calculated one from the Materials Project"}, "values": {"curie_temperature_K": null, "mean_field_temperature_K": null, "curie_weiss_temperature_K": -521, "model_keeps_the_order": null, "magnon_bandwidth_meV": null, "mean_spins_with_what_they_induce_μB": {"Fe1": 4.0, "Fe2": 5.0, "Fe3": 5.0}, "chief_couplings": [{"pair": "Fe1–Fe2", "distance_Å": 2.87, "neighbours": 2, "spins": "parallel", "J_meV": -8.0}, {"pair": "Fe3–Fe3", "distance_Å": 3.17, "neighbours": 1, "spins": "parallel", "J_meV": -10.8}, {"pair": "Fe3–Fe3", "distance_Å": 5.62, "neighbours": 1, "spins": "parallel", "J_meV": -2.7}, {"pair": "Fe2–Fe3", "distance_Å": 3.44, "neighbours": 2, "spins": "opposed", "J_meV": -39.9}, {"pair": "Fe2–Fe3", "distance_Å": 3.67, "neighbours": 2, "spins": "opposed", "J_meV": -20.6}, {"pair": "Fe2–Fe3", "distance_Å": 5.48, "neighbours": 2, "spins": "opposed", "J_meV": -0.8}, {"pair": "Fe1–Fe3", "distance_Å": 3.56, "neighbours": 4, "spins": "opposed", "J_meV": -3.4}, {"pair": "Fe1–Fe3", "distance_Å": 3.78, "neighbours": 4, "spins": "opposed", "J_meV": -8.3}, {"pair": "Fe2–Fe2", "distance_Å": 4.68, "neighbours": 4, "spins": "parallel", "J_meV": -1.0}]}, "ground_state": {"method": "r²SCAN+U", "program": "dft", "energy_above_hull_meV_per_atom": 63, "magnetic_order": "ferrimagnetic", "kind_of_order_is_decided_in_this_method": false}, "notes_on_the_results": {"notes": ["They are fitted to E = −Σ J e·e over pairs of unit vectors, so a positive J favours parallel spins. There are 16 couplings, out to 5.6 Å, which take in those of longer bonds. Of the couplings, 7 are too small to tell from none, and taken as none. The fit has no separate term for one bond within that reach, at 5.63 Å, so its coupling is either missing or taken in by others. The fit misses the energies by 0.86 meV per spin, where those energies span 120 meV per spin. With only 7 of the couplings it misses by 1.4, so the others may be standing in for something else, and the results are rough.", "All of one atom's couplings add up to: Fe1 +30.5, Fe2 +111, Fe3 +133 meV. In such a sum each counts as positive where it favours this order. In the model, parallel spins lie 117 meV per spin above this order, with the structure held.", "Cooled in UppASD, the model ends in another collinear order, 1.1 meV per spin below this order. That gain is 2.0% of the cooled state's energy. In that state the Fe3–Fe3 pairs at 5.62 Å that are parallel in this order have a mean cosine of −1.00. The gain is under twice what the fit misses its own energies by, so it doesn't show which state is really lower.", "In a classical Monte Carlo (UppASD) the cooled state orders at 261 K, against 481 K in mean field. Since that state isn't the collinear order that was calculated, neither of its temperatures is given as a value. In one direction its order has next to no stiffness, since its layers or chains are hardly coupled or since couplings cancel, and a lone layer or chain of such spins never quite orders. So the Monte Carlo's figure is only an estimate: the temperature at which the order spreads across the finite sample that was simulated, or across one of its layers. Whether and where the real crystal orders would depend on its anisotropy and on quantum fluctuations, which are left out. In a ferrimagnet the Curie–Weiss temperature describes only the susceptibility far above the transition, and says little about the transition itself.", "With the same couplings, quantum spins that all had one S would have mean-field and Curie–Weiss temperatures (S + 1)/S times as large as these classical ones. But the model's moments differ in size, and if the real spins do too, no such factor holds.", "The remaining notes are on the crystal's structure and ground state.", "Learned potentials relaxed some other structures of this formula and put them higher, and DFT didn't calculate them, so one may still be lower.", "The magnetic order is undecided, since the lowest states are too close to rank with confidence.", "The gap depends on the order: in r²SCAN+U and on the same k-points, another state, with opposed spins and no net moment, has a gap that is 0.10 eV wider."]}, "run_times": {"this_property": ["r²SCAN+U single point, 22 runs (spin-polarised): from 17 s (17 atoms, 48 k-points) to 54 s (34 atoms, 24 k-points) on 4 vCPUs (AMD EPYC), summing to 11 min.", "UppASD, classical Heisenberg Monte Carlo temperature scan with the model's ground state (5 spins and 28 couplings per cell, supercells of some thousands of spins): 70 s on 16 vCPUs (AMD EPYC).", "Together these used 63 vCPU-minutes."]}}